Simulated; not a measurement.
{"material": "amorphous SiO₂/largely crystalline HfO₂ with an oxide layer of 50% Yb and 50% Zr, at 3.6×10¹⁴ cations/cm²", "family": "thinner and thicker dipole layers between amorphous silica and largely crystalline hafnia", "design": {"dopant": "Zr", "codopant": "Yb", "share": 50, "cations": 4}, "added_cations_1e14_per_cm2": {"Yb": 1.81, "Zr": 1.81}, "method": "Learned potentials made this structure. NEP89 quenched the two films, and PET-MAD relaxed them, and then, with every mass set to 25 u, melted the middle of the stack at 5000 K, held it at 3200 K for 4.5 ps, cooled it to 1400 K in 9 ps and then to 100 K, and relaxed it. r²SCAN in VASP at 420 eV (PAW, Γ point, dipole correction) then relaxed it for up to 12 steps, towards 0.12 eV/Å. Atoms tagged 0 stayed where the potentials put them, and those tagged 2 moved as one body. A threshold shift is the vacuum step of a blank, which is the same stack with a layer of HfO₂, less this stack's. The learned potential is poor for open 4f shells, so it melted Lu in place of Yb, and only the DFT relaxation tells the two apart. There Yb is trivalent, with its 4f electrons held in the core, so their levels are left out of the gap. Our DFT code has no PAW file of Eu, Gd or Yb with 4f in the core, so VASP calculated these cells. The undoped ones are our DFT code's. The blank's layer has as many cations as this one. What HSE06 adds to the blank is taken from a blank with eight. No cell was tested for whether bonds still join the silica to the hafnia.", "check_against_measurements": "At this dose the method failed its check. With La, Al and Y, mean shifts from the blank were 0.165 V off, where predicting no shift gives 0.166, though the three came out in the measured order. From the stack with no layer, which wasn't the check's zero, they were 0.05 V off. The measured values were interpolated or scaled from other doses, and the other elements and quantities are unchecked at this one. No measured shift was compared for Yb. No measured shift was compared for Zr.", "limits": "There is no silicon channel, gate metal or fixed charge, and the layer was put at the interface by hand. The potentials have no explicit long-range electrostatics. PET-MAD's energies favour large dipoles more than r²SCAN's do, so it probably exaggerates differences between layers. The slab's free faces can set its gap. The melt's height is fixed by an assumed volume for each oxide, which the added thickness mostly repeats.", "note": "This is one small glass. Its step scatters from glass to glass by 0.6 to 1.2 V, depending on the layer, so only the mean of many is a prediction. A state's shares are of its weight inside VASP's PAW spheres, and another division would give other shares.", "zero_of_the_shifts": "The blank only adds HfO₂ to HfO₂, which should shift nothing, yet its vacuum step lies 0.21 ± 0.05 V from that of the stack with no layer, for an unknown cause. So the zero of these shifts is unsure by about that much, and those from the blank were mostly more negative than the measured ones. This layer's mean shift is negative from the blank and positive from the stack with no layer, so the calculation doesn't show which way it moves a threshold.", "threshold_shift_of_all_cells_V": {"mean": -0.121, "standard_error": 0.069, "cells": 128, "mean_from_the_stack_with_no_layer": 0.092}, "r2SCAN": {"vacuum_step_hafnia_less_silica_eV": -0.305, "slab_gap_eV": 3.749, "highest_filled_state_shares": {"O": 0.94, "Si": 0.0, "Hf": 0.06, "Zr": 0.0, "Yb": 0.0}, "lowest_empty_state_shares": {"O": 0.17, "Si": 0.01, "Hf": 0.68, "Zr": 0.07, "Yb": 0.07}, "threshold_shift_V": -1.097, "largest_force_left_eV_per_angstrom": 1.069, "dopants": {"Yb": {"effective_coordination_number": 5.33, "oxygen_bond_angstrom": 2.257, "share_of_its_oxygens_on_Si": 0.36, "share_of_its_oxygens_on_Hf": 0.73}, "Zr": {"effective_coordination_number": 5.33, "oxygen_bond_angstrom": 2.098, "share_of_its_oxygens_on_Si": 0.42, "share_of_its_oxygens_on_Hf": 0.75}}, "Si_O_Si_bridges": 42, "oxygens_on_one_Si": 12, "O_O_bonds": 0}, "structure_from_the_learned_potentials": {"cell_angstrom": [10.5, 10.5, 28.0], "elements": "O O O Si O Si Si Si Si O O O Si O O Si O O Si O Si O O Si O Si O Si O Si O O O O O Si O O Si O Si O O O O O O Si O O O O O O O Si O Si Si Si Si O Si O O O O O Si O O O O Hf O Hf Hf O O O O O O O O O Hf Hf O O O Hf O Hf O O O O Hf O Hf O O O Hf O Hf Hf O O O O Hf Hf Hf O Hf Hf O Hf O O O Hf Hf Hf O O O Hf O Hf O O O O O O O O Hf O O O O O O O Zr O O Yb Yb Zr O", "tags": "10100111100101111100001100001000111111010101001000010001111010110101010022122122122221112121112222212211211121221221111211112212122111212111122211111111111", "positions_angstrom": [[2.458, 5.294, 10.641], [8.64, 5.703, 7.673], [2.359, 9.838, 9.231], [5.654, 4.928, 6.863], [6.681, 10.021, 8.973], [5.914, 0.942, 9.304], [1.246, 0.457, 13.027], [2.238, 6.56, 11.674], [1.501, 4.761, 9.397], [6.353, 4.644, 8.31], [8.553, 8.902, 7.555], [1.579, 9.713, 13.982], [1.719, 0.686, 8.654], [9.302, 1.995, 11.043], [8.347, 6.04, 11.788], [10.137, 0.681, 10.604], [4.468, 0.75, 10.101], [0.167, 10.41, 11.913], [2.967, 1.622, 6.085], [2.766, 3.223, 5.774], [8.082, 9.222, 9.052], [2.188, 3.916, 8.143], [7.9, 7.986, 10.069], [5.523, 9.176, 15.937], [8.873, 7.211, 5.526], [7.969, 4.474, 8.52], [9.904, 9.843, 5.514], [2.728, 4.519, 6.728], [0.512, 1.714, 13.769], [0.227, 0.651, 6.055], [0.451, 7.987, 6.896], [4.494, 1.259, 5.592], [7.398, 2.704, 13.124], [9.233, 10.19, 9.716], [8.316, 4.262, 10.049], [2.843, 8.356, 9.458], [0.976, 1.338, 9.91], [5.934, 8.858, 14.358], [8.563, 2.838, 6.132], [2.607, 0.964, 12.212], [8.208, 5.837, 6.102], [6.759, 1.758, 10.45], [2.876, 1.287, 7.679], [5.164, 1.569, 12.498], [8.455, 3.114, 7.746], [5.592, 3.574, 5.998], [1.158, 6.409, 12.829], [9.53, 8.482, 6.342], [0.432, 0.506, 7.671], [6.58, 5.996, 6.055], [1.726, 0.815, 5.393], [1.936, 7.819, 10.697], [4.114, 5.325, 6.989], [0.811, 6.047, 8.682], [7.326, 1.817, 5.717], [7.771, 7.488, 11.607], [4.384, 9.575, 12.119], [4.096, 0.629, 11.712], [4.715, 8.138, 11.52], [1.43, 6.865, 7.43], [6.774, 1.602, 12.109], [1.761, 5.754, 6.279], [9.511, 3.597, 10.903], [0.365, 3.902, 10.096], [8.563, 4.352, 5.446], [3.757, 7.022, 12.361], [5.712, 1.647, 7.83], [4.388, 8.121, 9.949], [5.797, 2.002, 6.26], [8.562, 8.24, 12.833], [2.737, 7.598, 8.06], [9.898, 2.016, 5.751], [8.272, 3.023, 20.794], [9.746, 10.022, 22.178], [6.283, 5.415, 14.225], [9.748, 3.022, 22.178], [1.909, 8.272, 21.075], [5.457, 4.594, 16.96], [0.542, 4.77, 22.546], [3.022, 6.522, 20.791], [4.004, 1.971, 18.165], [5.743, 6.524, 20.597], [8.601, 1.273, 22.607], [3.35, 4.772, 22.605], [8.27, 6.525, 20.794], [9.655, 4.037, 12.45], [5.684, 2.894, 18.45], [8.462, 8.254, 17.346], [0.541, 8.273, 22.549], [8.598, 0.974, 15.085], [5.742, 10.022, 20.597], [0.664, 9.903, 18.498], [6.989, 7.988, 18.761], [1.62, 6.529, 18.296], [0.496, 3.021, 20.59], [5.79, 1.272, 22.554], [3.024, 3.022, 20.79], [8.602, 8.274, 22.607], [4.496, 3.021, 22.181], [1.385, 1.299, 18.879], [7.159, 1.273, 21.082], [3.349, 1.273, 22.604], [1.592, 10.254, 16.732], [4.385, 10.245, 16.205], [7.161, 4.773, 21.08], [3.9, 2.651, 15.278], [5.645, 6.448, 18.2], [8.044, 1.133, 17.128], [0.493, 10.021, 20.591], [1.668, 6.446, 16.233], [0.494, 6.523, 20.592], [8.602, 4.775, 22.606], [4.983, 6.74, 14.29], [7.157, 8.274, 21.084], [1.911, 4.771, 21.075], [1.712, 3.038, 16.708], [9.294, 2.779, 14.094], [1.943, 4.605, 15.439], [1.92, 4.65, 19.002], [4.493, 10.022, 22.181], [1.951, 8.404, 19.007], [9.274, 2.634, 17.692], [3.727, 6.477, 18.248], [8.427, 4.639, 17.276], [1.91, 1.273, 21.074], [9.746, 6.523, 22.178], [7.776, 6.445, 16.809], [5.791, 4.772, 22.551], [7.004, 1.45, 18.888], [4.494, 6.521, 22.181], [5.745, 3.021, 20.596], [3.106, 1.32, 16.593], [10.444, 7.962, 17.685], [6.993, 4.689, 18.867], [3.348, 8.272, 22.603], [10.251, 5.059, 17.844], [0.541, 1.273, 22.546], [6.388, 2.236, 16.574], [9.294, 8.552, 15.341], [8.143, 3.856, 15.448], [0.628, 3.178, 18.453], [3.021, 10.023, 20.791], [8.27, 10.023, 20.794], [5.789, 8.272, 22.556], [5.192, 7.588, 16.289], [7.037, 9.679, 16.432], [7.443, 0.18, 12.515], [3.662, 5.338, 14.638], [5.694, 3.659, 15.216], [9.206, 10.188, 17.951], [0.149, 4.438, 14.689], [9.661, 6.021, 13.351], [0.93, 8.574, 15.56], [7.915, 9.669, 14.17], [6.142, 7.554, 11.975]]}, "structure_after_r2SCAN": {"cell_angstrom": [10.5, 10.5, 28.0], "elements": "O O O Si O Si Si Si Si O O O Si O O Si O O Si O Si O O Si O Si O Si O Si O O O O O Si O O Si O Si O O O O O O Si O O O O O O O Si O Si Si Si Si O Si O O O O O Si O O O O Hf O Hf Hf O O O O O O O O O Hf Hf O O O Hf O Hf O O O O Hf O Hf O O O Hf O Hf Hf O O O O Hf Hf Hf O Hf Hf O Hf O O O Hf Hf Hf O O O Hf O Hf O O O O O O O O Hf O O O O O O O Zr O O Yb Yb Zr O", "tags": "10100111100101111100001100001000111111010101001000010001111010110101010022122122122221112121112222212211211121221221111211112212122111212111122211111111111", "positions_angstrom": [[2.274, 5.271, 10.746], [8.64, 5.703, 7.673], [2.367, 9.826, 9.203], [5.654, 4.928, 6.863], [6.681, 10.021, 8.973], [5.978, 0.961, 9.269], [1.585, 0.182, 12.872], [2.223, 6.6, 11.763], [1.464, 4.749, 9.399], [6.353, 4.644, 8.31], [8.553, 8.902, 7.555], [2.051, 9.331, 13.525], [1.719, 0.686, 8.654], [9.341, 1.986, 11.143], [8.636, 6.057, 11.767], [10.136, 0.644, 10.662], [4.551, 0.662, 9.99], [0.179, 10.438, 12.027], [2.967, 1.622, 6.085], [2.766, 3.223, 5.774], [8.082, 9.222, 9.052], [2.188, 3.916, 8.143], [7.817, 7.835, 9.841], [6.234, 9.022, 15.676], [8.873, 7.211, 5.526], [7.969, 4.474, 8.52], [9.904, 9.843, 5.514], [2.728, 4.519, 6.728], [1.264, 1.411, 13.83], [0.227, 0.651, 6.055], [0.451, 7.987, 6.896], [4.494, 1.259, 5.592], [7.267, 2.892, 13.068], [9.223, 10.132, 9.802], [8.281, 4.243, 10.066], [2.875, 8.35, 9.459], [0.947, 1.284, 9.926], [6.521, 8.722, 14.08], [8.563, 2.838, 6.132], [2.737, 0.716, 11.86], [8.208, 5.837, 6.102], [6.784, 1.846, 10.384], [2.876, 1.287, 7.679], [5.189, 1.507, 12.401], [8.455, 3.114, 7.746], [5.592, 3.574, 5.998], [1.26, 6.565, 13.047], [9.53, 8.482, 6.342], [0.432, 0.506, 7.671], [6.58, 5.996, 6.055], [1.726, 0.815, 5.393], [1.969, 7.818, 10.703], [4.114, 5.325, 6.989], [0.811, 6.047, 8.682], [7.326, 1.817, 5.717], [7.921, 7.391, 11.398], [4.707, 9.46, 12.031], [4.273, 0.465, 11.579], [4.818, 7.987, 11.455], [1.43, 6.865, 7.43], [6.792, 1.714, 12.052], [1.761, 5.754, 6.279], [9.527, 3.596, 10.863], [0.283, 3.815, 9.898], [8.563, 4.352, 5.446], [3.823, 6.956, 12.301], [5.712, 1.647, 7.83], [4.427, 8.05, 9.899], [5.797, 2.002, 6.26], [8.698, 8.483, 12.256], [2.737, 7.598, 8.06], [9.898, 2.016, 5.751], [9.093, 2.706, 20.31], [10.567, 9.705, 21.694], [7.229, 5.514, 14.066], [10.568, 2.705, 21.695], [2.729, 7.955, 20.591], [6.228, 4.441, 16.63], [1.363, 4.453, 22.062], [3.842, 6.205, 20.307], [4.789, 1.739, 17.8], [6.564, 6.207, 20.113], [9.422, 0.957, 22.123], [4.17, 4.455, 22.121], [9.091, 6.208, 20.311], [9.889, 4.011, 12.371], [6.447, 2.659, 17.994], [9.236, 8.026, 16.809], [1.362, 7.956, 22.065], [9.246, 0.918, 14.684], [6.562, 9.706, 20.114], [1.467, 9.545, 17.939], [7.843, 7.608, 18.221], [2.346, 6.179, 17.818], [1.316, 2.705, 20.107], [6.611, 0.955, 22.07], [3.845, 2.706, 20.306], [9.422, 7.958, 22.123], [5.316, 2.704, 21.697], [2.266, 0.956, 18.304], [7.98, 0.957, 20.598], [4.169, 0.956, 22.12], [2.382, 9.843, 16.218], [5.122, 10.089, 15.985], [7.981, 4.456, 20.597], [4.481, 2.559, 15.043], [6.312, 6.176, 17.844], [8.785, 0.894, 16.731], [1.313, 9.704, 20.108], [2.533, 5.937, 15.806], [1.314, 6.206, 20.108], [9.423, 4.458, 22.122], [5.774, 6.628, 14.039], [7.978, 7.957, 20.6], [2.732, 4.454, 20.591], [2.392, 2.693, 16.342], [10.19, 2.629, 13.828], [2.92, 4.108, 14.998], [2.725, 4.325, 18.533], [5.313, 9.705, 21.698], [2.667, 8.052, 18.538], [10.043, 2.397, 17.218], [4.441, 6.23, 17.845], [9.222, 4.378, 16.946], [2.73, 0.956, 20.591], [10.567, 6.206, 21.694], [8.997, 6.163, 16.078], [6.611, 4.455, 22.067], [7.772, 1.184, 18.43], [5.314, 6.204, 21.697], [6.566, 2.705, 20.113], [3.69, 1.024, 16.388], [11.216, 7.652, 17.077], [7.809, 4.444, 18.449], [4.169, 7.955, 22.119], [11.005, 4.776, 17.589], [1.362, 0.956, 22.062], [7.209, 2.15, 16.137], [9.839, 8.301, 14.779], [9.119, 3.834, 15.003], [1.379, 2.897, 18.033], [3.841, 9.706, 20.307], [9.091, 9.706, 20.31], [6.61, 7.955, 22.072], [6.013, 7.409, 16.034], [7.767, 9.538, 16.069], [7.569, 0.366, 12.446], [4.687, 4.98, 14.192], [6.308, 3.504, 14.756], [10.014, 9.923, 17.427], [1.152, 3.951, 14.245], [9.489, 5.733, 13.666], [1.499, 7.942, 14.907], [8.468, 9.685, 13.769], [6.251, 7.277, 11.885]]}, "run_times": ["melt and quench of 2 cells with the learned potential PET-MAD, 64 runs (155 atoms): 2,494 to 3,785 s each on 4 vCPUs (AMD EPYC, Intel Xeon).", "r²SCAN relaxation in VASP, 128 runs (155 atoms): 905 to 5,719 s each on 16 vCPUs (AMD EPYC, Intel Xeon).", "HSE06 single point in VASP, 4 runs (155 atoms): 1,157 to 1,692 s each on 16 vCPUs (AMD EPYC, Intel Xeon)."]}